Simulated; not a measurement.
{"formula": "MnSn2F6", "space_group": "C2/c", "property": "Mössbauer parameters", "of": {"nucleus": "119Sn"}, "method": {"name": "r²SCAN+rVV10", "program": "dft", "known_error": "In our tests its isomer shifts missed 27 measured ones by 0.12 mm/s on average, and its splittings were typically a quarter off, and too large for tin(II)."}, "notes": ["The parameters are for atoms at rest. Velocities are for the γ ray of 23.87 keV. They are calculated without the U, on the structure and in the magnetic order that r²SCAN+U+rVV10 gave. The splitting has the sign of eQVzz, for the excited level's tabulated quadrupole moment Q of −132 mb (Stone, IAEA, INDC(NDS)-0833, 2021).", "The hyperfine field rests on the calculated magnetic order, leaves out its orbital and dipolar parts, and isn't given as a value. At Sb in Pd₂MnSb it was 15% too large (Phys. Rev. C 13, OSTI 7362589).", "The isomer shift is against CaSnO₃ or SnO₂, from the density at the nucleus by a straight line that is fitted to the measured shifts of 27 sites. How well it ranks similar crystals hasn't been tested.", "Spin–orbit coupling is left out, which can move the gradients at and beside Sn. In our tests it moved some heavy elements' by next to nothing, and Bi's in Bi₂Se₃ by over half.", "The gradients are those of the magnetic state, whose order, uneven filling of the orbitals or slight distortion can give a site a gradient or an asymmetry that the structure's symmetry forbids.", "The remaining notes are on the crystal's structure and ground state.", "In our tests on five chlorides and bromides, the gap in r²SCAN with a U was up to 1.5 eV too narrow. We have tested no fluoride, whose gap may be several eV too narrow.", "r²SCAN+U+rVV10 can choose the wrong magnetic order, or give one to a crystal that really has none."], "caution": "The crystal's structure or ground state is in some doubt; see the notes after the results.", "values": {"sites": {"Sn": {"isomer_shift_mm_per_s": 3.89, "quadrupole_splitting_mm_per_s": 1.36, "Vzz_1e21_V_per_m2": -15.6, "asymmetry": 0.57, "Vzz_axis": "at 32° to its shortest bond (to F)", "contact_hyperfine_field_T": null}}}, "structure": {"cell": {"a": 9.199, "b": 13.204, "c": 5.283, "beta": 100.57}, "sites": [["Mn", "4e", 0, 0.0842, 0.25], ["Sn", "8f", 0.1829, 0.3986, 0.0384], ["F", "8f", 0.1206, 0.4336, 0.6398], ["F", "8f", 0.1267, 0.1794, 0.0767], ["F", "8f", 0.1441, 0.0172, 0.5661]], "relaxed_in": "r²SCAN+U+rVV10 (U = 1.7 eV on Mn)", "starting_structure": "a calculated one from the Alexandria database"}, "ground_state": {"method": "r²SCAN+U+rVV10", "program": "dft", "energy_above_hull_meV_per_atom": 87, "magnetic_order": "ferromagnetic", "kind_of_order_is_decided_in_this_method": false}, "notes_on_the_results": {"notes": ["At Sn the calculation gives a contact hyperfine field of −0.6 T, counted as positive along the crystal's net spin moment.", "By Löwdin's projections, Sn's valence shell holds 1.83 s and 1.05 p electrons, of which the p orbital along the axis of Vzz holds 0.44 electrons, and the two across it 0.30 each on average. These counts move charge from anions to cations, so they compare only between sites with like neighbours, and to about 0.03 electron. In our tests an imbalance of under 0.2 electron followed the gradient poorly. In a few test crystals an s electron was worth about +3.6 mm/s of shift, and a p electron −0.4.", "The remaining notes are on the crystal's structure and ground state.", "The magnetic order is undecided, since the lowest states are too close to rank with confidence.", "The gap depends on the order: in r²SCAN+U+rVV10 and on the same k-points, another state, with opposed spins and no net moment, has a gap that is 0.15 eV wider."]}, "run_times": {"this_property": ["r²SCAN+rVV10 single point, 2 runs (18 atoms, spin-polarised): 7 s (36 k-points) and 17 s (128 k-points) on 16 vCPUs (AMD EPYC).", "r²SCAN+rVV10 single point with electric field gradients (18 atoms, 128 k-points, spin-polarised): 46 s on 16 vCPUs (AMD EPYC).", "r²SCAN+rVV10 single point (18 atoms, 128 k-points, spin-polarised): 40 s on 16 vCPUs (AMD EPYC).", "Together these used 29 vCPU-minutes."]}}